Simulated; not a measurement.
{"formula": "YSc3Zn8", "space_group": "P3m1", "property": "orbital make-up of the electronic states", "method": {"name": "r²SCAN, with Löwdin's projections of the states", "program": "our DFT code", "known_error": "In our tests on 61 crystals, our DFT code and VASP agreed within 0.05 eV on a centre and 1 point on a share nine times in ten, but another choice of orbitals often changes a share by 10 to 60% of itself, and typically moves a centre by 0.1 eV, or by 0.3 for an early metal's d and 0.7 for a metal's p."}, "notes": ["Our DFT code projects the states on free atoms' orbitals, made orthogonal by Löwdin's method, and our own script averages over energy, so counts and shares are approximate.", "A shell's centre is the mean energy of the middle 80% of its filled states, over all its element's atoms, and its marks are the means around their 10% and 90% points. Its count includes its share of the bonds, so a formally empty shell has one too.", "In our tests against measurement (in arXiv:1505.05245 and arXiv:2007.11150), r²SCAN put the d states of Zn and Cd 1.6 to 3.2 eV too high.", "Energies are from the Fermi level, and states are counted down to −17 eV. A shell may have gaps between its marks, so its centre is a mean and needn't be a level. Weight in a distant band can pull a mark far out, and the centre too.", "Densities of states are of both spins, and are converged to about 5%, except beside narrow peaks and in dips. Those at the Fermi level are averaged over about 0.1 eV, so beside a steep edge they take in its tail.", "The rest of the states lies in shells that aren't named, such as most elements' outer s, or in no orbital, as between the atoms. Most metals' empty p shells aren't projected on, so their neighbours' counts and shares take in part of that weight.", "The d shells of Y and Sc are wide enough to take in part of the neighbours' states, so their weight in the filled states and at the Fermi level can be too high."], "structure": {"cell": {"a": 5.282, "c": 8.498}, "sites": [["Y", "1a", 0, 0, 0], ["Sc", "1a", 0, 0, 0.3811], ["Sc", "1b", "1/3", "2/3", 0.4919], ["Sc", "1b", "1/3", "2/3", 0.8649], ["Zn", "1c", "2/3", "1/3", 0.4363], ["Zn", "1c", "2/3", "1/3", 0.9341], ["Zn", "3d", 0.4956, 0.5044, 0.1893], ["Zn", "3d", 0.8368, 0.1632, 0.6812]], "relaxed_in": "r²SCAN", "starting_structure": "a calculated one from the Alexandria database"}, "values": {"filled_shells": {"Y 4d": {"electrons_per_atom": 2.9, "centre_eV": -2.06, "lower_mark_eV": -6.2, "upper_mark_eV": -0.3}, "Sc 3d": {"electrons_per_atom": 2.1, "centre_eV": -1.51, "lower_mark_eV": -5.2, "upper_mark_eV": -0.2}, "Zn 3d": {"electrons_per_atom": 9.9, "centre_eV": -7.43, "lower_mark_eV": -7.9, "upper_mark_eV": -7.0}}, "states_at_the_fermi_level_per_eV_per_atom": 0.71, "mean_states_per_eV_per_atom_in_ranges_from_the_fermi_level": {"−1.5 to 0 eV": 0.52, "−0.3 to 0 eV": 0.6, "0 to 0.3 eV": 0.84, "0 to 1.5 eV": 0.68}, "shares_at_the_fermi_level_percent": {"Sc 3d": 56, "Y 4d": 15, "Zn 3d": 1, "the rest": 27}, "states_at_the_fermi_level_per_eV_per_atom_of_its_element": {"Y 4d": 1.29, "Sc 3d": 1.6, "Zn 3d": 0.016}}, "ground_state": {"method": "r²SCAN", "program": "our DFT code", "energy_above_hull_meV_per_atom": 47, "magnetic_order": "none"}, "notes_on_the_results": {"notes": ["Within 1.5 eV of the Fermi level the density of states, per eV and atom and averaged over about 0.1 eV, is highest (1.06) at +0.65 eV. It stays above half of that from −0.33 to +0.78 eV. Within 1.5 eV of the Fermi level it is lowest (0.20) at the upper end of that range."]}, "run_times": {"this_property": ["Our DFT code, r²SCAN single point with density of states (12 atoms, 320 k-points, 1,568-point k-mesh for the density of states): 38 s on 16 vCPUs (AMD EPYC)."]}}